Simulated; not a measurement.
{"material": "amorphous Sb₄₆Ge₁₃Se₄₁", "nominal_atomic_percent": {"Ge": 13.0, "Sb": 46.0, "Se": 41.0}, "how_its_cells_were_made": "A learned potential (a NEP) cooled 6 melts of about 100 atoms (starting temperature 1200 K) at 0.7 K/ps, under 0.3 GPa, and another, PET-MAD, annealed them. VASP, in r²SCAN+rVV10 without spin, then relaxed each glass's atoms and volume at 0 K. The melts were cooled under a load, which was chosen to bring six trial glasses near their measured densities. So fast a quench leaves more disorder than a real glass has, and the composition may really crystallise or unmix.", "cells": 6, "density": {"method": "The volume that VASP's r²SCAN+rVV10 gave after the learned potential's quench.", "known_error": "It was about 4% under the measured density in 32 chalcogenide glasses and films.", "g_per_cm3": 5.35}, "thermal_conductivity": {"method": "Calculated by the harmonic theory of Allen and Feldman, in r²SCAN+rVV10 without spin, by our plane-wave PAW DFT code. That relaxed each cell's atoms again at its volume, to 0.003 eV/Å, and found its force constants by perturbation theory, at 300 eV and Γ. They were interpolated to 4×4×4 wavevectors, with the long-ranged forces of the Born charges. Those forces are left out in cells 2, 4 and 6, where the filled and empty levels at that k-point, which may be a defect's, lie within 0.5 eV, and the levels there are smeared by 0.05 eV. A mode's diffusivity sums its couplings to the others by the heat flux, and we gave that sum's delta function a Gaussian's standard deviation of 0.34 to 0.35 meV, which is four spacings of the lower half of the modes. The modes have Bose–Einstein statistics, and the structure is frozen at every temperature. Anharmonicity, the long free paths of sound waves, any electrons' heat and a film's interfaces are left out.", "known_error": "It usually reads low, and it failed its check on changes. For about 35 chalcogenide glasses and films at room temperature, it gave a median of about 0.75 of the measured value, and 0.6 to 1.15 for eight in ten. Most bulk selenides read about 0.7, as did Ge₂Sb₂Te₅, the best-measured film, while one laboratory's films and two Te-rich glasses mostly read high. It followed the changes among bulk Ge–Ga–Se glasses, but among like tellurides it did worse than assuming none. Other temperatures are unchecked, and many such glasses soften or crystallise below 600 K.", "numerical_tests": "In tests on about ten chalcogenide cells, another k-point moved the value at 300 K by up to 4%, and the recommended 500 eV by about 1% at most. Leaving out the Born charges' forces lowered it by 2 to 6%. VASP's force constants, with our own sum, gave 7% more in one cell. Twice the atoms moved GeSe₂'s by −1 ± 3%.", "cautions": ["Some of these results are doubtful; see the notes after them."], "at_300_k_w_per_m_k": 0.152, "its_standard_error_over_the_cells": 0.004, "by_cell_at_300_k_w_per_m_k": {"1": 0.146, "2": 0.16, "3": 0.156, "4": 0.151, "5": 0.163, "6": 0.135}, "thermal_diffusivity_at_300_k_mm2_per_s": 0.115, "by_temperature_w_per_m_k": {"100 K": 0.14, "150 K": 0.147, "200 K": 0.15, "250 K": 0.151, "300 K": 0.152, "400 K": 0.152, "500 K": 0.153, "600 K": 0.153}, "notes_on_the_results": {"cautions": ["In cells 1 and 6, some interpolated modes away from Γ are imaginary, and are left out."]}}, "minimum_thermal_conductivity": {"method": "Cahill and Pohl's formula, for comparison, with the speeds of sound from Voigt's averages of VASP's r²SCAN+rVV10 elastic constants. For those a learned potential proposed how the ions follow a strain.", "known_error": "It reads high. For about 35 chalcogenides, the value at 300 K was a median 1.3 times the measured one, and 1.1 to 2.1 for eight in ten. Such cells' Young's moduli average about 14% under the measured ones, so the speeds are probably a little low.", "longitudinal_and_transverse_speeds_km_per_s": [2.42, 1.32], "at_300_k_w_per_m_k": 0.29, "at_high_temperature_w_per_m_k": 0.29}, "thermodynamics": {"method": "Our harmonic sums over the same r²SCAN+rVV10 modes of our DFT code, at constant volume.", "known_error": "They weren't checked against measurements. They leave out anharmonicity, expansion, the glass transition and the configurational entropy.", "heat_capacity_j_per_g_k": {"100 K": 0.194, "150 K": 0.223, "200 K": 0.235, "250 K": 0.242, "300 K": 0.246, "400 K": 0.25, "500 K": 0.251, "600 K": 0.252}, "vibrational_entropy_at_300_k_j_per_k_and_mole_of_atoms": 44.4, "zero_point_energy_mev_per_atom": 22.3}, "vibrations": {"method": "Our sums over the same harmonic r²SCAN+rVV10 modes and Allen–Feldman diffusivities of our DFT code, with the cells pooled. A participation ratio is 1 where all atoms share a mode's energy equally.", "known_error": "They weren't checked against measurements. In four cells of various glasses, VASP's wavenumbers agreed within about 5 cm⁻¹ (root mean square). So small a cell describes the lowest band poorly, and overstates a localised mode's participation ratio.", "columns": ["per cent of the modes", "their mean diffusivity in mm²/s", "per cent of the conductivity at 300 K", "their mean participation ratio at Γ", "per cent of the infrared intensity at Γ, by the Born charges of cells 1, 3 and 5"], "by_wavenumber_per_cm": {"0 to 20": [2.3, 0.534, 11.0, 0.35, 0.9], "20 to 40": [9.5, 0.295, 25.2, 0.48, 2.7], "40 to 60": [12.6, 0.204, 23.1, 0.49, 4.0], "60 to 80": [13.1, 0.15, 17.4, 0.48, 6.4], "80 to 100": [10.6, 0.102, 9.5, 0.38, 7.4], "100 to 120": [6.7, 0.065, 3.8, 0.26, 8.7], "120 to 140": [5.3, 0.035, 1.6, 0.15, 7.9], "140 to 160": [8.8, 0.033, 2.5, 0.17, 11.6], "160 to 180": [8.3, 0.037, 2.6, 0.17, 12.6], "180 to 200": [7.1, 0.029, 1.7, 0.13, 13.2], "200 to 220": [6.8, 0.02, 1.1, 0.1, 9.1], "220 to 240": [2.5, 0.006, 0.1, 0.05, 2.0], "240 to 260": [2.4, 0.005, 0.1, 0.04, 5.1], "260 to 280": [2.4, 0.005, 0.1, 0.04, 4.7], "280 to 300": [1.3, 0.002, 0.0, 0.03, 2.8], "300 to 320": [0.2, 0.002, 0.0, 0.02, 0.9]}}, "dielectric_response": {"method": "Perturbation theory in r²SCAN+rVV10 by our DFT code, on one shifted k-point, with the ions' part from the harmonic modes at Γ. One soft mode can dominate that part in a cell, so these are medians over cells 1, 3 and 5.", "known_error": "These weren't checked against measurements, and defect levels in a quenched cell's gap can inflate them. In 99 chalcogenide cells the electronic constant was a median 6% above that of a method in VASP, and the static one 9%. In cells 1, 3 and 5, the program warned that the k-points may be too few for this response.", "electronic_dielectric_constant": 15.6, "static_dielectric_constant": 35.1, "mean_born_charges_e": {"Ge": 2.06, "Sb": 1.47, "Se": -2.32}}, "run_times": ["r²SCAN+rVV10 relaxation, perturbation theory with a field and Allen–Feldman sums in our DFT code, 3 runs (100 atoms): 990 to 1,177 s each on 16 vCPUs (AMD EPYC).", "r²SCAN+rVV10 relaxation, perturbation theory and Allen–Feldman sums in our DFT code, 3 runs (100 atoms): 1,007 to 1,156 s each on 16 vCPUs (AMD EPYC)."]}